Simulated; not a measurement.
{"guest": "As", "face": "Mo₃Si(110)", "about": "As in place of Si, from the face inwards. That bears on whether it gathers at the face of a growing film of Mo3Si, or is buried in it. The face was cut from the crystal with a = 4.89 Å, with Si outermost.", "method": "Plane-wave PAW DFT in VASP 6.6.1, with its usual datasets at 450 eV. rev-vdW-DF2 made the structures, from the proposals of the learned potential PET-MAD. RPBE, BEEF-vdW and r²SCAN+rVV10 are single points on those, with all lengths scaled to each one's own lattice. The face is an ideal one, in a small cell with no other defect, and energies are electronic unless they say otherwise. The slab is Mo36Si16, 10.1 Å thick with its lowest 16 atoms held, in a cell of 0.68 nm² by 23.9 Å. Its k-mesh is 3×3 for structures and 4×4 shifted for energies, which are extrapolated from a Gaussian smearing of 0.2 eV, and have a dipole correction. The slab's runs have no spin, and each state was tested for a magnet from one start in rev-vdW-DF2. Against rev-vdW-DF2's, lengths are +0.8% in RPBE, +0.4% in BEEF-vdW, -0.2% in r²SCAN+rVV10. The guest is counted from AsH3 less 3/2 H2, in the gas, and the atom that it replaces from solid Si, which needn't be in equilibrium with this compound.", "search": "One Si atom was replaced in each of 2 of its planes. At each site, PET-MAD relaxed 32 starts up to 1.5 Å off the site, and DFT the lowest one or two that stayed within 2.4 Å of it and left the other atoms on theirs. Any structure in which whole planes of the film had slid was set aside, even if lower, since these values are for the unfaulted film. The guest may be lower between the atoms, on top of the face, or where a neighbour has filled the site, none of which is sought here, and nor is any barrier.", "known_errors": ["Our check against measurements, mostly quoted ones, had only lone atoms in pure metals, with no halogen and only two on a lattice site. It added the interstitials' zero-point energies. For the deepest H's energy against the enthalpy of solution in the bulk, in 14 cases (H), rev-vdW-DF2 was off by a mean 0.11 eV (24% of their mean size), and by 21% in the changes between them, which met our mark. The first figure is 42% in RPBE, 52% in BEEF-vdW and 23% in r²SCAN+rVV10. For the face's state against the deepest, beside the enthalpy of segregation, in 15 cases (C, S, Si and H), rev-vdW-DF2 was off by a mean 0.29 eV (23% of their mean size), and by 56% in the changes between them, which missed our mark. The first figure is 25% in RPBE, 25% in BEEF-vdW and 30% in r²SCAN+rVV10. Those on a lattice site were off by 0.70 eV (50%) and 0.75 eV (79%), against measurements that we had marked beforehand as weak.", "In random samples, the differences between a case's states and tops moved by a mean 0.01 eV (1% of their mean size) and at most 0.10 eV, in 174 cases, with two more k-points each way in rev-vdW-DF2. Lone atoms' formation energies then moved by a mean 0.01 eV (1% of their mean size) and at most 0.14 eV, in 171 cases. The Bader charges' grid wasn't tested.", "Our DFT code, a second code with its own datasets, differed on the energies between states and tops by a mean 0.02 eV (1% of their mean size) and at most 0.14 eV, in 122 cases, and in r²SCAN+rVV10 by a mean 0.02 eV (1% of their mean size) and at most 0.15 eV, in 122 cases. It didn't repeat the formation energies.", "On lattice sites, a larger slab moved those differences in rev-vdW-DF2 by a mean 0.11 eV (13% of their mean size) and at most 0.53 eV, in 18 cases, and the formation energies by a mean 0.09 eV (5% of their mean size) and at most 0.59 eV, in 20 cases.", "Between the atoms, a larger slab moved those differences in rev-vdW-DF2 by a mean 0.08 eV (4% of their mean size) and at most 0.37 eV, in 9 cases, and the formation energies by a mean 0.05 eV (4% of their mean size) and at most 0.20 eV, in 9 cases.", "With three times the starts, on the same potential, 1 of 119 states and 1 of 15 tops were new or over 0.05 eV lower."], "sites": [{"site_under_the_outermost_atoms_Å": 0.0, "the_guest_lies": "in the site", "formation_energy_eV": {"rev-vdW-DF2": -1.49, "RPBE": -1.02, "BEEF-vdW": -1.39, "r²SCAN+rVV10": -1.4, "range": "0.47 eV, 35% of their mean size", "signs": "agree"}, "energy_over_that_at_3.2_Å_eV": {"rev-vdW-DF2": -1.74, "RPBE": -1.82, "BEEF-vdW": -1.84, "r²SCAN+rVV10": -1.87, "range": "0.13 eV, 7% of their mean size", "signs": "agree"}, "in_rev-vdW-DF2": {"move_off_the_site_Å": 0.15, "height_over_the_clean_face's_outermost_atoms_Å": 0.15, "nearest_neighbours_Å": {"Mo": [2.63, 2.67, 2.67, 2.75, 2.75, 2.83]}, "bader_charge_e": -0.67, "largest_move_of_a_film_atom_Å": 0.09, "it_and_its_neighbours_Å": "As 0.00 0.00 0.15; Mo 0.75 -0.53 -2.32; Mo 2.04 1.56 -0.58; Mo -0.79 -2.44 -0.58; Mo -0.74 2.03 -1.55; Mo -2.16 0.02 -1.55; Mo 2.23 -1.58 -0.60"}}, {"site_under_the_outermost_atoms_Å": 3.2, "the_guest_lies": "in the site", "formation_energy_eV": {"rev-vdW-DF2": 0.26, "RPBE": 0.8, "BEEF-vdW": 0.45, "r²SCAN+rVV10": 0.47, "range": "0.54 eV, 109% of their mean size", "signs": "agree"}, "in_rev-vdW-DF2": {"move_off_the_site_Å": 0.01, "height_over_the_clean_face's_outermost_atoms_Å": -3.22, "nearest_neighbours_Å": {"Mo": [2.65, 2.74, 2.74, 2.75, 2.75, 2.75, 2.76, 2.77, 2.77, 2.78, 2.78, 2.81]}, "bader_charge_e": -0.75, "largest_move_of_a_film_atom_Å": 0.04, "it_and_its_neighbours_Å": "As 0.00 0.00 -3.22; Mo -2.05 1.45 -2.36; Mo 2.14 -0.01 -1.51; Mo 0.72 -2.01 -1.51; Mo -0.72 -2.51 -4.09; Mo 2.12 1.51 -4.09; Mo 0.73 -0.52 -5.83; Mo 2.14 -1.51 -4.10; Mo -0.72 2.01 -4.99; Mo -2.14 0.01 -4.99; Mo 0.63 2.57 -2.36; Mo -2.22 -1.45 -2.36; Mo -0.66 0.47 -0.53"}}], "run_times": ["rev-vdW-DF2 single points on a crystal at several volumes in VASP, 2 runs (2 to 8 atoms): 395 to 710 s each on 16 vCPUs (AMD EPYC).", "RPBE single points on a crystal at several volumes in VASP, 2 runs (2 to 8 atoms): 23 to 120 s each on 16 vCPUs (AMD EPYC).", "BEEF-vdW single points on a crystal at several volumes in VASP, 2 runs (2 to 8 atoms): 395 to 517 s each on 16 vCPUs (AMD EPYC, Intel Xeon).", "r²SCAN+rVV10 single points on a crystal at several volumes in VASP, 2 runs (2 to 8 atoms): 367 to 455 s each on 16 vCPUs (AMD EPYC).", "a search with the learned potential PET-MAD, 3 runs (52 atoms): 32 to 41 s each on 16 vCPUs (AMD EPYC, Intel Xeon).", "rev-vdW-DF2 relaxation of a slab in VASP, with the learned potential PET-MAD choosing the steps, 4 runs (52 atoms): 652 to 1,158 s each on 16 vCPUs (AMD EPYC).", "rev-vdW-DF2 single point on a slab in VASP, with Bader's charges by critic2, 3 runs (52 atoms): 406 to 709 s each on 16 vCPUs (AMD EPYC, Intel Xeon).", "RPBE, BEEF-vdW and r²SCAN+rVV10 single points on a slab in VASP, 3 runs (52 atoms): 1,777 to 2,684 s each on 16 vCPUs (AMD EPYC, Intel Xeon).", "rev-vdW-DF2 test for spin in VASP, 3 runs (52 atoms): 1,137 to 1,476 s each on 16 vCPUs (AMD EPYC, Intel Xeon).", "rev-vdW-DF2 relaxation of a molecule, and its single points in four functionals, in VASP, 2 runs (2 to 4 atoms): 132 to 254 s each on 16 vCPUs (AMD EPYC)."]}